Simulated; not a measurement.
{"guest": "Ge", "face": "C54-TiSi₂(111)", "about": "Ge in place of Ti, from the face inwards. That bears on whether it gathers at the face of a growing film of TiSi2, or is buried in it. The face was cut from the crystal with a = 4.81, b = 8.27, c = 8.54 Å, with Si outermost.", "method": "Plane-wave PAW DFT in VASP 6.6.1, with its usual datasets at 450 eV. rev-vdW-DF2 made the structures, from the proposals of the learned potential PET-MAD. RPBE, BEEF-vdW and r²SCAN+rVV10 are single points on those, with all lengths scaled to each one's own lattice. The face is an ideal one, in a small cell with no other defect, and energies are electronic unless they say otherwise. The slab is Ti18Si36, 10.6 Å thick with its lowest 15 atoms held, in a cell of 0.68 nm² by 24.4 Å. Its k-mesh is 3×2 shifted for structures and 5×4 shifted for energies, which are extrapolated from a Gaussian smearing of 0.2 eV, and have a dipole correction. The slab's runs have no spin, and each state was tested for a magnet from one start in rev-vdW-DF2. As the clean slab relaxed, an atom moved by 1.07 Å from the ideal cut. Against rev-vdW-DF2's, lengths are +0.7% in RPBE, -0.1% in BEEF-vdW, -0.4% in r²SCAN+rVV10. The guest is counted from solid Ge, and the atom that it replaces from solid Ti, which needn't be in equilibrium with this compound.", "search": "One Ti atom was replaced in each of 3 of its planes. At each site, PET-MAD relaxed 32 starts up to 1.5 Å off the site, and DFT the lowest one or two that stayed within 2.4 Å of it and left the other atoms on theirs. Any structure in which whole planes of the film had slid was set aside, even if lower, since these values are for the unfaulted film. The guest may be lower between the atoms, on top of the face, or where a neighbour has filled the site, none of which is sought here, and nor is any barrier.", "known_errors": ["Our check against measurements, mostly quoted ones, had only lone atoms in pure metals, with no halogen and only two on a lattice site. It added the interstitials' zero-point energies. For the deepest H's energy against the enthalpy of solution in the bulk, in 14 cases (H), rev-vdW-DF2 was off by a mean 0.11 eV (24% of their mean size), and by 21% in the changes between them, which met our mark. The first figure is 42% in RPBE, 52% in BEEF-vdW and 23% in r²SCAN+rVV10. For the face's state against the deepest, beside the enthalpy of segregation, in 15 cases (C, S, Si and H), rev-vdW-DF2 was off by a mean 0.29 eV (23% of their mean size), and by 56% in the changes between them, which missed our mark. The first figure is 25% in RPBE, 25% in BEEF-vdW and 30% in r²SCAN+rVV10. Those on a lattice site were off by 0.70 eV (50%) and 0.75 eV (79%), against measurements that we had marked beforehand as weak.", "In random samples, the differences between a case's states and tops moved by a mean 0.01 eV (1% of their mean size) and at most 0.10 eV, in 174 cases, with two more k-points each way in rev-vdW-DF2. Lone atoms' formation energies then moved by a mean 0.01 eV (1% of their mean size) and at most 0.14 eV, in 171 cases. The Bader charges' grid wasn't tested.", "Our DFT code, a second code with its own datasets, differed on the energies between states and tops by a mean 0.02 eV (1% of their mean size) and at most 0.14 eV, in 122 cases, and in r²SCAN+rVV10 by a mean 0.02 eV (1% of their mean size) and at most 0.15 eV, in 122 cases. It didn't repeat the formation energies.", "On lattice sites, a larger slab moved those differences in rev-vdW-DF2 by a mean 0.11 eV (13% of their mean size) and at most 0.53 eV, in 18 cases, and the formation energies by a mean 0.09 eV (5% of their mean size) and at most 0.59 eV, in 20 cases.", "Between the atoms, a larger slab moved those differences in rev-vdW-DF2 by a mean 0.08 eV (4% of their mean size) and at most 0.37 eV, in 9 cases, and the formation energies by a mean 0.05 eV (4% of their mean size) and at most 0.20 eV, in 9 cases.", "With three times the starts, on the same potential, 1 of 119 states and 1 of 15 tops were new or over 0.05 eV lower."], "sites": [{"site_under_the_outermost_atoms_Å": 1.0, "the_guest_lies": "beside or over the vacancy, rather than in it", "formation_energy_eV": {"rev-vdW-DF2": 2.22, "RPBE": 2.14, "BEEF-vdW": 2.18, "r²SCAN+rVV10": 2.49, "range": "0.35 eV, 16% of their mean size", "signs": "agree"}, "energy_over_that_at_4.7_Å_eV": {"rev-vdW-DF2": -2.05, "RPBE": -2.06, "BEEF-vdW": -2.21, "r²SCAN+rVV10": -2.24, "range": "0.19 eV, 9% of their mean size", "signs": "agree"}, "in_rev-vdW-DF2": {"move_off_the_site_Å": 1.97, "height_over_the_clean_face's_outermost_atoms_Å": 0.95, "nearest_neighbours_Å": {"Si": [2.49, 2.58, 2.58]}, "bader_charge_e": 0.07, "largest_move_of_a_film_atom_Å": 0.38, "it_and_its_neighbours_Å": "Ge 0.00 0.00 0.95; Si -1.40 -1.27 -0.67; Si 2.28 -0.76 0.01; Si -1.24 1.98 -0.14"}}, {"site_under_the_outermost_atoms_Å": 1.8, "the_guest_lies": "beside or over the vacancy, rather than in it", "formation_energy_eV": {"rev-vdW-DF2": 2.97, "RPBE": 2.9, "BEEF-vdW": 3.0, "r²SCAN+rVV10": 3.35, "range": "0.45 eV, 15% of their mean size", "signs": "agree"}, "energy_over_that_at_4.7_Å_eV": {"rev-vdW-DF2": -1.3, "RPBE": -1.3, "BEEF-vdW": -1.39, "r²SCAN+rVV10": -1.37, "range": "0.09 eV, 7% of their mean size", "signs": "agree"}, "in_rev-vdW-DF2": {"move_off_the_site_Å": 2.3, "height_over_the_clean_face's_outermost_atoms_Å": 0.55, "nearest_neighbours_Å": {"Si": [2.66, 2.7, 2.74, 2.9]}, "bader_charge_e": 0.1, "largest_move_of_a_film_atom_Å": 0.33, "it_and_its_neighbours_Å": "Ge 0.00 0.00 0.55; Si 1.51 -1.71 -0.82; Si -2.10 1.07 -0.76; Si 1.81 2.00 0.08; Si -2.54 -1.29 0.04"}}, {"site_under_the_outermost_atoms_Å": 4.7, "the_guest_lies": "in the site", "formation_energy_eV": {"rev-vdW-DF2": 4.27, "RPBE": 4.2, "BEEF-vdW": 4.39, "r²SCAN+rVV10": 4.73, "range": "0.53 eV, 12% of their mean size", "signs": "agree"}, "in_rev-vdW-DF2": {"move_off_the_site_Å": 0.25, "height_over_the_clean_face's_outermost_atoms_Å": -4.91, "nearest_neighbours_Å": {"Si": [2.47, 2.61, 2.77, 2.8, 2.81, 2.81, 2.86, 2.88, 2.93], "Ti": [2.98]}, "bader_charge_e": -0.14, "largest_move_of_a_film_atom_Å": 0.24, "it_and_its_neighbours_Å": "Ge 0.00 0.00 -4.91; Si -0.74 -0.99 -7.05; Si -1.38 -2.12 -4.27; Si 2.52 0.95 -4.25; Si 1.02 1.03 -7.31; Si 0.34 2.09 -3.06; Si -1.46 2.13 -6.03; Si -2.13 1.11 -3.35; Si -0.44 -0.87 -2.21; Si 2.51 -1.07 -6.00; Ti -2.90 0.00 -5.58"}}], "run_times": ["rev-vdW-DF2 single points on a crystal at several volumes in VASP, 3 runs (2 to 6 atoms): 539 to 784 s each on 16 vCPUs (AMD EPYC).", "RPBE single points on a crystal at several volumes in VASP, 3 runs (2 to 6 atoms): 40 to 281 s each on 16 vCPUs (AMD EPYC).", "BEEF-vdW single points on a crystal at several volumes in VASP, 3 runs (2 to 6 atoms): 414 to 917 s each on 16 vCPUs (AMD EPYC).", "r²SCAN+rVV10 single points on a crystal at several volumes in VASP, 3 runs (2 to 6 atoms): 160 to 1,004 s each on 16 vCPUs (AMD EPYC).", "a search with the learned potential PET-MAD, 4 runs (54 atoms): 56 to 76 s each on 16 vCPUs (AMD EPYC).", "rev-vdW-DF2 relaxation of a slab in VASP, with the learned potential PET-MAD choosing the steps, 6 runs (54 atoms): 446 to 1,553 s each on 16 vCPUs (AMD EPYC).", "rev-vdW-DF2 single point on a slab in VASP, with Bader's charges by critic2, 4 runs (54 atoms): 620 to 1,834 s each on 16 vCPUs (AMD EPYC, Intel Xeon).", "RPBE, BEEF-vdW and r²SCAN+rVV10 single points on a slab in VASP, 4 runs (54 atoms): 1,650 to 5,057 s each on 16 vCPUs (AMD EPYC, Intel Xeon).", "rev-vdW-DF2 test for spin in VASP, 4 runs (54 atoms): 736 to 1,308 s each on 16 vCPUs (AMD EPYC, Intel Xeon)."]}